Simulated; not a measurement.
{"formula": "TiV4Fe5", "space_group": "P4/mmm", "property": "Bader charges", "method": {"name": "r²SCAN, with Bader's analysis of the density", "program": "our DFT code", "known_error": "In our tests on over 100 crystals, our DFT code's and VASP's mean charges of an element differed by 0.01 e in the median, and by about 0.3 e at most, in perchlorates, where our DFT code's match a calculation with all the electrons."}, "notes": ["Sites are numbered by element in the order of the structure's list, and are given only where an element's atoms differ by 0.05 e or more.", "A Bader charge is not an oxidation state: in a salt it's usually smaller, and in an alloy it also counts how the atoms share the space.", "Our own script averages the atoms' charges, and gives any maximum of the density on a bond between two like atoms of a non-metal or metalloid to those atoms.", "Electrons between the atoms, as in an electride, count as an atom's unless the density has a maximum there.", "The remaining notes are on the crystal's structure and ground state.", "r²SCAN puts the magnetic metals Cr, Fe and Co too low in energy beside many of their compounds, so one that has been made can seem unstable, most of all where that element is among its competing phases.", "r²SCAN can give a metal moments that are too large, or that the real one lacks, and can choose the wrong order."], "structure": {"cell": {"a": 2.947, "c": 14.772}, "sites": [["Ti", "1a", 0, 0, 0], ["V", "2g", 0, 0, 0.2022], ["V", "2g", 0, 0, 0.401], ["Fe", "1d", 0.5, 0.5, 0.5], ["Fe", "2h", 0.5, 0.5, 0.107], ["Fe", "2h", 0.5, 0.5, 0.3027]], "relaxed_in": "r²SCAN", "starting_structure": "a calculated one from the Alexandria database"}, "values": {"mean_charges_e": {"Ti": 1.21, "V": 0.8, "Fe": -0.88}, "charges_of_unlike_sites_e": {"Fe1": -0.8, "Fe2": -1.02, "Fe3": -0.8}, "mean_basin_volumes_Å3": {"Ti": 10.2, "V": 10.7, "Fe": 15.1}}, "ground_state": {"method": "r²SCAN", "program": "our DFT code", "energy_above_hull_meV_per_atom": 45, "magnetic_order": "ferrimagnetic"}, "run_times": {"this_property": ["Our DFT code, r²SCAN single point with Bader charges (10 atoms, 676 k-points, spin-polarised): 1.9 min on 4 vCPUs (AMD EPYC)."]}}